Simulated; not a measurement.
{"formula": "SrLaAg2", "space_group": "Amm2", "property": "optical response and colour of a metal", "method": {"name": "r²SCAN", "program": "dft", "known_error": "In our tests on 21 metals, its reflectance near 633 nm missed the measured one by 4 percentage points in the median, but by 19 to 28 in copper, TiN and AuAl₂, and in an earlier test by 38 in VN."}, "notes": ["The spectrum is that of independent particles, without local fields or spin–orbit coupling. The free electrons' damping isn't calculated, but taken as 0.1 eV. The transitions between bands are smeared by 0.1 eV, and their lifetimes, which would smooth peaks and dips, are left out.", "A reflectance is a flat surface's at normal incidence, and the colour is that of its mirror reflection in daylight. They and ε are means over polarisations. The film is free-standing and has that mean ε, and the sunlight is AM1.5G. The sphere is far smaller than the wavelength, and a value for a range is a mean over photon energy.", "r²SCAN puts the filled d bands of Ag too high, so any transitions from them begin too low, in a true metal by some tenths of an eV. r²SCAN misplaces the f levels of La, so the transitions from or to them are unreliable.", "The lowest plasmon is taken as the first energy at which ε₁ rises through zero with an ε₂ under 2, or under 5 if that zero is sharp. The strongest peak of energy loss can lie far higher. Over 8 eV ε₁ often grazes zero, so the plasmon can be many eV wide, and another zero could have counted. Its energy hasn't been tested against measurement."], "caution": "The crystal's structure or ground state is in some doubt; see the notes after the results.", "values": {"unscreened_plasma_energy_of_free_electrons_eV": 3.5, "least_unscreened_plasma_energy_over_polarisations_eV": 2.75, "polarisation_of_plasmon_and_onset": "along a", "lowest_plasmon_eV": 10.16, "interband_onset_eV": null, "reflectance_percent": {"450 nm": 46, "550 nm": 49, "633 nm": 51, "650 nm": 54}, "permittivity_at_633_nm": {"ε1": -3.9, "ε2": 8.6}, "interband_ε2": {"0.5 eV": 80, "0.75 eV": 55, "1 eV": 31, "1.25 eV": 20, "1.5 eV": 11, "2 eV": 8.6, "3 eV": 5.7, "5 eV": 3.9}, "plasmonic_quality_−ε1/ε2_at_633_nm": 0.46, "colour_CIELAB": {"L*": 76, "a*": -1, "b*": 3, "C*": 3}, "sunlight_absorbed_by_an_opaque_piece_percent": 38, "daylight_through_a_10_nm_film_percent": 43, "width_of_hyperbolic_range_eV": 0.0, "absorption_of_a_small_sphere_in_water_um2_per_um3": {"400 to 700 nm": 35, "700 to 1350 nm": 7.2}, "mean_interband_ε2_from_800_to_2500_nm": 37}, "structure": {"cell": {"a": 4.95, "b": 4.166, "c": 11.589}, "sites": [["Sr", "2a", 0, 0, 0], ["La", "2b", 0.5, 0, 0.2757], ["Ag", "2a", 0, 0, 0.7176], ["Ag", "2b", 0.5, 0, 0.5677]], "relaxed_in": "r²SCAN", "starting_structure": "a calculated one from the Alexandria database"}, "ground_state": {"method": "r²SCAN", "program": "dft", "energy_above_hull_meV_per_atom": 33, "magnetic_order": "none"}, "notes_on_the_results": {"notes": ["The free electrons' plasma energy is 3.50 eV (4.1 along a, 3.5 along b and 2.8 along c). The plasmon is given for light polarised along a, where the crystal conducts best. That polarisation's ε₁ first rises through zero at 2.83 eV, but with an ε₂ of 5.4 that is too damped to count as a plasmon. The lowest zero that is sharp, or has little loss, is the plasmon at 10.16 eV. By axis, the lowest plasmons are: none under 8 eV (a zero at 2.83 eV is too damped) along a, none under 8 eV (a zero at 4.57 eV is too damped) along b and 4.64 eV (a zero at 0.26 eV is too damped) along c.", "Up to 8 eV, the mean ε₂ of the transitions between bands has local peaks of 81 at 0.4 eV and 4.2 at 5.3 eV. For light polarised along a, the ε₂ of the transitions between bands is already over 1 at 0.3 eV, the lowest energy that is looked at, so no onset is given. A clear window, in which it stays under 1 just above the plasmon, is looked for only where the plasmon lies under 5 eV.", "At 633 nm, depending on the polarisation, it reflects 48% along a, 54% along b and 52% along c, a contrast of 7 points by the unrounded values.", "Between 0.5 and 5 eV, a small sphere of it in water absorbs with its most prominent peak at 4.40 eV, where its cross-section for each volume is 81 μm² per μm³ and ε is −1.2 + 2.5i for the polarisation that absorbs most. The sphere's plasmon needs ε₁ near −3.5 and a small ε₂.", "From 4.05 eV to 4.63 eV, ε₁ is negative for one polarisation and positive for another, and that is the widest of several such stretches. But to count as hyperbolic it has to be larger in size than ε₂ in both, and no such range is 0.05 eV wide. Within that stretch it comes nearest at 4.54 eV, where ε is 0.93 + 3.5i along a, −0.17 + 3.3i along b and −0.60 + 2.1i along c.", "The remaining notes are on the crystal's structure and ground state.", "Another structure of this formula, one from Alexandria in space group P4/mmm, lies 12 meV per atom below the crystal."]}, "run_times": {"this_property": ["r²SCAN single point with independent-particle optics (4 atoms, 480 k-points, 240-point k-mesh for the optics, 81 bands, k·p interpolation between the k-points): 89 s on 4 vCPUs (Intel Xeon)."]}}